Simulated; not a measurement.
{"material": "amorphous Al₀.₅Ca₀.₅O₀.₇₆N₀.₃₃ on 4H-SiC", "family": "amorphous insulators on GaN and silicon carbide", "design": {"channel": "4H-SiC", "host": "Al", "guest": "Ca", "share": 0.5, "nitrogen": 0.3}, "what": "one periodic stack of amorphous Al₀.₅Ca₀.₅O₀.₇₆N₀.₃₃ and 4H-SiC(0001), with two interfaces", "formula": "Al28Ca28C120H24N22O49Si120", "method": "Quenched from the melt with the learned potential PET-MAD, and partly relaxed in r²SCAN with the channel's inner planes held. The barriers use this stack's line-up, HSE06 edges for the channel, and dielectric-dependent PBE0 edges for the vibrating glass. The channel is two mirrored halves, whose backs are capped with hydrogen and face each other across a gap.", "check_against_measurements": {"summary": "Barriers for holes were compared with 18 photoemission values from three groups, mostly of simple oxides on GaN. A change of insulator within one group's values was 0.63 eV off, against 1.03 eV for predicting no change, but among the metal oxides alone it was hardly better than predicting no change. Barriers for electrons failed the same check (1.6 eV off, no better than no change), and oxynitrides, the interface's own dipole and the other properties are unchecked.", "properties": {"barrier for holes": {"bar": "missed, with an error in a change of 0.63 eV, where 0.5 was allowed and predicting no change gives 1.03", "least_change_taken_as_resolved": "0.65 eV"}}, "failed": {"barrier for electrons": "an error in a change of 1.63 eV, against a bar of 0.50 and 1.60 for predicting no change"}}, "known_limit": "Against 12 measured cases on GaN and SiC, ten of this method's conduction edges were within about 0.8 eV, as often high as low. MgO's was about 3 eV too low, and that of an oxide of Al and Ti 1.5 eV too high. So a change in the barrier for electrons between insulators was no better than predicting none.", "caveats": ["By our own rule, a cell is partly crystallised if its cations' strongest Bragg peak is over half a perfect crystal's. Glassy ones have 0.15 to 0.4 of it, and some lie between.", "The hybrid's gaps of these glasses can miss those of real films by about 2 eV either way. Silica's is 9.9 eV against a measured 8.9 (Afanas'ev and Stesmans, 2000), and MgO's barriers on GaN are 2.3 eV for holes and 0.1 for electrons, against a measured 1.2 and 2.8 (Supardan and colleagues, 2019)."], "against_photoemission": "This very pair wasn't compared. In the check's Al₂O₃ on 4H-SiC, the insulator's conduction edge over the channel's valence edge is 0.82 eV below one group's measured value, and the barrier for holes is 0.71 eV above one group's measured value. In the check's Al₂Hf₂O₇ on 4H-SiC, the insulator's conduction edge over the channel's valence edge is 0.24 eV below one group's measured value, and the barrier for holes is 1.01 eV above one group's measured value. Nitrogen moves the valence edge, and this design may miss by another amount.", "quench_ps": 13.8, "partly_crystallised": false, "strongest_bragg_peak_of_the_cations": 0.146, "barriers_ev": {"electrons": 0.21, "holes": 1.0}, "r2scan_gap_at_one_k_point_ev": 0.831, "largest_force_left_ev_angstrom": 0.187, "structure_from_learned_potential": {"lattice_angstrom": [[9.228, 5.328, 0.0], [-9.228, 5.328, 0.0], [0.0, 0.0, 49.368]], "sites_fractional": [["Si", 0.0056, 0.5033, 0.5574], ["Si", 0.174, 0.8381, 0.5592], ["Si", 0.0052, 0.0034, 0.5547], ["Si", 0.1667, 0.3376, 0.556], ["Si", 0.337, 0.6674, 0.5566], ["Si", 0.343, 0.1744, 0.5552], ["Si", 0.4982, 0.4979, 0.5548], ["Si", 0.6705, 0.836, 0.5536], ["Si", 0.5032, 0.0019, 0.5474], ["Si", 0.6723, 0.3407, 0.5551], ["Si", 0.8393, 0.6751, 0.5566], ["Si", 0.8395, 0.1682, 0.5564], ["C", 0.1715, 0.6706, 0.5437], ["C", 0.3372, 0.0054, 0.5424], ["C", 0.1733, 0.1703, 0.5431], ["C", 0.3348, 0.5019, 0.5422], ["C", 0.5023, 0.8342, 0.5416], ["C", 0.505, 0.3363, 0.5415], ["C", 0.6671, 0.6669, 0.5427], ["C", 0.8376, 0.0027, 0.5417], ["C", 0.6721, 0.1709, 0.5431], ["C", 0.8384, 0.5055, 0.5432], ["C", 0.007, 0.838, 0.543], ["C", 0.0001, 0.335, 0.5423], ["Si", 0.1667, 0.6669, 0.5053], ["Si", 0.3324, 0.0004, 0.5037], ["Si", 0.1678, 0.1681, 0.5045], ["Si", 0.3323, 0.4997, 0.5044], ["Si", 0.4996, 0.8323, 0.5032], ["Si", 0.5008, 0.3341, 0.5038], ["Si", 0.667, 0.6664, 0.5044], ["Si", 0.8347, 0.0007, 0.504], ["Si", 0.6687, 0.1684, 0.5037], ["Si", 0.8347, 0.5016, 0.5048], ["Si", 0.0013, 0.8335, 0.5048], ["Si", 0.0008, 0.3339, 0.5045], ["C", 0.1667, 0.5, 0.4915], ["C", 0.3333, 0.8333, 0.4915], ["C", 0.1667, 1.0, 0.4915], ["C", 0.3333, 0.3333, 0.4915], ["C", 0.5, 0.6667, 0.4915], ["C", 0.5, 0.1667, 0.4915], ["C", 0.6667, 0.5, 0.4915], ["C", 0.8333, 0.8333, 0.4915], ["C", 0.6667, 1.0, 0.4915], ["C", 0.8333, 0.3333, 0.4915], ["C", 0.0, 0.6667, 0.4915], ["C", 0.0, 0.1667, 0.4915], ["Si", 0.1667, 0.5, 0.4531], ["Si", 0.3333, 0.8333, 0.4531], ["Si", 0.1667, 1.0, 0.4531], ["Si", 0.3333, 0.3333, 0.4531], ["Si", 0.5, 0.6667, 0.4531], ["Si", 0.5, 0.1667, 0.4531], ["Si", 0.6667, 0.5, 0.4531], ["Si", 0.8333, 0.8333, 0.4531], ["Si", 0.6667, 1.0, 0.4531], ["Si", 0.8333, 0.3333, 0.4531], ["Si", 0.0, 0.6667, 0.4531], ["Si", 0.0, 0.1667, 0.4531], ["C", 0.1667, 0.6667, 0.4403], ["C", 0.3333, 0.0, 0.4403], ["C", 0.1667, 0.1667, 0.4403], ["C", 0.3333, 0.5, 0.4403], ["C", 0.5, 0.8333, 0.4403], ["C", 0.5, 0.3333, 0.4403], ["C", 0.6667, 0.6667, 0.4403], ["C", 0.8333, 0.0, 0.4403], ["C", 0.6667, 0.1667, 0.4403], ["C", 0.8333, 0.5, 0.4403], ["C", 0.0, 0.8333, 0.4403], ["C", 0.0, 0.3333, 0.4403], ["Si", 0.1667, 0.6667, 0.4021], ["Si", 0.3333, 0.0, 0.4021], ["Si", 0.1667, 0.1667, 0.4021], ["Si", 0.3333, 0.5, 0.4021], ["Si", 0.5, 0.8333, 0.4021], ["Si", 0.5, 0.3333, 0.4021], ["Si", 0.6667, 0.6667, 0.4021], ["Si", 0.8333, 0.0, 0.4021], ["Si", 0.6667, 0.1667, 0.4021], ["Si", 0.8333, 0.5, 0.4021], ["Si", 0.0, 0.8333, 0.4021], ["Si", 0.0, 0.3333, 0.4021], ["C", 1.0, 0.5, 0.3895], ["C", 0.1667, 0.8333, 0.3895], ["C", 0.0, 0.0, 0.3895], ["C", 0.1667, 0.3333, 0.3895], ["C", 0.3333, 0.6667, 0.3895], ["C", 0.3333, 0.1667, 0.3895], ["C", 0.5, 0.5, 0.3895], ["C", 0.6667, 0.8333, 0.3895], ["C", 0.5, 1.0, 0.3895], ["C", 0.6667, 0.3333, 0.3895], ["C", 0.8333, 0.6667, 0.3895], ["C", 0.8333, 0.1667, 0.3895], ["Si", 1.0, 0.5, 0.3511], ["Si", 0.1667, 0.8333, 0.3511], ["Si", 0.0, 0.0, 0.3511], ["Si", 0.1667, 0.3333, 0.3511], ["Si", 0.3333, 0.6667, 0.3511], ["Si", 0.3333, 0.1667, 0.3511], ["Si", 0.5, 0.5, 0.3511], ["Si", 0.6667, 0.8333, 0.3511], ["Si", 0.5, 1.0, 0.3511], ["Si", 0.6667, 0.3333, 0.3511], ["Si", 0.8333, 0.6667, 0.3511], ["Si", 0.8333, 0.1667, 0.3511], ["C", 0.1667, 0.6667, 0.3383], ["C", 0.3333, 0.0, 0.3383], ["C", 0.1667, 0.1667, 0.3383], ["C", 0.3333, 0.5, 0.3383], ["C", 0.5, 0.8333, 0.3383], ["C", 0.5, 0.3333, 0.3383], ["C", 0.6667, 0.6667, 0.3383], ["C", 0.8333, 0.0, 0.3383], ["C", 0.6667, 0.1667, 0.3383], ["C", 0.8333, 0.5, 0.3383], ["C", 0.0, 0.8333, 0.3383], ["C", 0.0, 0.3333, 0.3383], ["H", 0.1667, 0.6667, 0.3166], ["H", 0.3333, 0.0, 0.3166], ["H", 0.1667, 0.1667, 0.3166], ["H", 0.3333, 0.5, 0.3166], ["H", 0.5, 0.8333, 0.3166], ["H", 0.5, 0.3333, 0.3166], ["H", 0.6667, 0.6667, 0.3166], ["H", 0.8333, 0.0, 0.3166], ["H", 0.6667, 0.1667, 0.3166], ["H", 0.8333, 0.5, 0.3166], ["H", 0.0, 0.8333, 0.3166], ["H", 0.0, 0.3333, 0.3166], ["Si", 0.0033, 0.5029, 0.9977], ["Si", 0.1671, 0.8361, 0.0016], ["Si", 0.9909, 0.9988, 0.9991], ["Si", 0.1653, 0.3371, 0.0002], ["Si", 0.3377, 0.67, 0.0019], ["Si", 0.3277, 0.1671, 0.0002], ["Si", 0.4994, 0.4988, 0.9991], ["Si", 0.6617, 0.8306, 0.0001], ["Si", 0.4952, 0.0031, 0.9982], ["Si", 0.6651, 0.3357, 0.0003], ["Si", 0.834, 0.6668, 0.0001], ["Si", 0.8286, 0.1654, 0.0004], ["C", 0.1676, 0.6685, 0.0126], ["C", 0.3318, 0.0018, 0.0128], ["C", 0.1599, 0.1662, 0.0118], ["C", 0.3337, 0.5006, 0.0132], ["C", 0.5007, 0.8391, 0.0123], ["C", 0.4973, 0.3331, 0.0129], ["C", 0.6663, 0.6667, 0.0121], ["C", 0.8278, 0.998, 0.0128], ["C", 0.6627, 0.1669, 0.012], ["C", 0.8354, 0.5007, 0.0119], ["C", 0.9991, 0.8359, 0.0123], ["C", 0.997, 0.3345, 0.0118], ["Si", 0.1664, 0.6665, 0.0511], ["Si", 0.3336, 0.0004, 0.0512], ["Si", 0.1653, 0.1666, 0.0507], ["Si", 0.3335, 0.4996, 0.0512], ["Si", 0.5005, 0.8351, 0.0511], ["Si", 0.4995, 0.3335, 0.051], ["Si", 0.6665, 0.6665, 0.0508], ["Si", 0.8324, 0.9994, 0.0512], ["Si", 0.6655, 0.1664, 0.0508], ["Si", 0.834, 0.4999, 0.0507], ["Si", 0.9998, 0.8341, 0.0511], ["Si", 0.9994, 0.334, 0.0507], ["C", 0.1667, 0.5, 0.0636], ["C", 0.3333, 0.8333, 0.0636], ["C", 0.1667, 1.0, 0.0636], ["C", 0.3333, 0.3333, 0.0636], ["C", 0.5, 0.6667, 0.0636], ["C", 0.5, 0.1667, 0.0636], ["C", 0.6667, 0.5, 0.0636], ["C", 0.8333, 0.8333, 0.0636], ["C", 0.6667, 1.0, 0.0636], ["C", 0.8333, 0.3333, 0.0636], ["C", 0.0, 0.6667, 0.0636], ["C", 0.0, 0.1667, 0.0636], ["Si", 0.1667, 0.5, 0.102], ["Si", 0.3333, 0.8333, 0.102], ["Si", 0.1667, 1.0, 0.102], ["Si", 0.3333, 0.3333, 0.102], ["Si", 0.5, 0.6667, 0.102], ["Si", 0.5, 0.1667, 0.102], ["Si", 0.6667, 0.5, 0.102], ["Si", 0.8333, 0.8333, 0.102], ["Si", 0.6667, 1.0, 0.102], ["Si", 0.8333, 0.3333, 0.102], ["Si", 0.0, 0.6667, 0.102], ["Si", 0.0, 0.1667, 0.102], ["C", 0.1667, 0.6667, 0.1148], ["C", 0.3333, 0.0, 0.1148], ["C", 0.1667, 0.1667, 0.1148], ["C", 0.3333, 0.5, 0.1148], ["C", 0.5, 0.8333, 0.1148], ["C", 0.5, 0.3333, 0.1148], ["C", 0.6667, 0.6667, 0.1148], ["C", 0.8333, 0.0, 0.1148], ["C", 0.6667, 0.1667, 0.1148], ["C", 0.8333, 0.5, 0.1148], ["C", 0.0, 0.8333, 0.1148], ["C", 0.0, 0.3333, 0.1148], ["Si", 0.1667, 0.6667, 0.153], ["Si", 0.3333, 0.0, 0.153], ["Si", 0.1667, 0.1667, 0.153], ["Si", 0.3333, 0.5, 0.153], ["Si", 0.5, 0.8333, 0.153], ["Si", 0.5, 0.3333, 0.153], ["Si", 0.6667, 0.6667, 0.153], ["Si", 0.8333, 0.0, 0.153], ["Si", 0.6667, 0.1667, 0.153], ["Si", 0.8333, 0.5, 0.153], ["Si", 0.0, 0.8333, 0.153], ["Si", 0.0, 0.3333, 0.153], ["C", 1.0, 0.5, 0.1656], ["C", 0.1667, 0.8333, 0.1656], ["C", 0.0, 0.0, 0.1656], ["C", 0.1667, 0.3333, 0.1656], ["C", 0.3333, 0.6667, 0.1656], ["C", 0.3333, 0.1667, 0.1656], ["C", 0.5, 0.5, 0.1656], ["C", 0.6667, 0.8333, 0.1656], ["C", 0.5, 1.0, 0.1656], ["C", 0.6667, 0.3333, 0.1656], ["C", 0.8333, 0.6667, 0.1656], ["C", 0.8333, 0.1667, 0.1656], ["Si", 1.0, 0.5, 0.204], ["Si", 0.1667, 0.8333, 0.204], ["Si", 0.0, 0.0, 0.204], ["Si", 0.1667, 0.3333, 0.204], ["Si", 0.3333, 0.6667, 0.204], ["Si", 0.3333, 0.1667, 0.204], ["Si", 0.5, 0.5, 0.204], ["Si", 0.6667, 0.8333, 0.204], ["Si", 0.5, 1.0, 0.204], ["Si", 0.6667, 0.3333, 0.204], ["Si", 0.8333, 0.6667, 0.204], ["Si", 0.8333, 0.1667, 0.204], ["C", 0.1667, 0.6667, 0.2168], ["C", 0.3333, 0.0, 0.2168], ["C", 0.1667, 0.1667, 0.2168], ["C", 0.3333, 0.5, 0.2168], ["C", 0.5, 0.8333, 0.2168], ["C", 0.5, 0.3333, 0.2168], ["C", 0.6667, 0.6667, 0.2168], ["C", 0.8333, 0.0, 0.2168], ["C", 0.6667, 0.1667, 0.2168], ["C", 0.8333, 0.5, 0.2168], ["C", 0.0, 0.8333, 0.2168], ["C", 0.0, 0.3333, 0.2168], ["H", 0.1667, 0.6667, 0.2385], ["H", 0.3333, 0.0, 0.2385], ["H", 0.1667, 0.1667, 0.2385], ["H", 0.3333, 0.5, 0.2385], ["H", 0.5, 0.8333, 0.2385], ["H", 0.5, 0.3333, 0.2385], ["H", 0.6667, 0.6667, 0.2385], ["H", 0.8333, 0.0, 0.2385], ["H", 0.6667, 0.1667, 0.2385], ["H", 0.8333, 0.5, 0.2385], ["H", 0.0, 0.8333, 0.2385], ["H", 0.0, 0.3333, 0.2385], ["O", 0.1686, 0.2228, 0.8966], ["Al", 0.3359, 0.2248, 0.8315], ["Ca", 0.5411, 0.6707, 0.6167], ["Ca", 0.3877, 0.764, 0.7778], ["Al", 0.0141, 0.6829, 0.9521], ["O", 0.9386, 0.0324, 0.7102], ["Ca", 0.7247, 0.4422, 0.7161], ["N", 0.2662, 0.0008, 0.9134], ["N", 0.3408, 0.9266, 0.7486], ["Ca", 0.2072, 0.6788, 0.6182], ["N", 0.3608, 0.1629, 0.8641], ["O", 0.0301, 0.5001, 0.6828], ["O", 0.1514, 0.0912, 0.6486], ["Al", 0.7785, 0.2724, 0.7584], ["Al", 0.5843, 0.8199, 0.832], ["N", 0.4744, 0.904, 0.6467], ["Al", 0.8263, 0.988, 0.6029], ["O", 0.2732, 0.3611, 0.8202], ["Ca", 0.9451, 0.039, 0.8404], ["Ca", 0.4265, 0.0183, 0.6109], ["N", 0.5334, 0.3156, 0.9172], ["Ca", 0.1339, 0.1718, 0.9399], ["N", 0.543, 0.4427, 0.6871], ["Ca", 0.0464, 0.2399, 0.7337], ["O", 0.3205, 0.5881, 0.6527], ["N", 0.5013, 0.209, 0.6422], ["O", 0.9778, 0.1915, 0.8035], ["Al", 0.3128, 0.0015, 0.9499], ["O", 0.3321, 0.5711, 0.7523], ["N", 0.598, 0.2756, 0.7506], ["Al", 0.3215, 0.8782, 0.7115], ["Al", 0.1186, 0.8261, 0.8966], ["Al", 0.6761, 0.6361, 0.6813], ["O", 0.8567, 0.6706, 0.967], ["O", 0.1661, 0.354, 0.9667], ["Ca", 0.0245, 0.8711, 0.6213], ["N", 0.2007, 0.8611, 0.5923], ["N", 0.0089, 0.4941, 0.5915], ["N", 0.6125, 0.4351, 0.7565], ["Al", 0.1457, 0.2188, 0.7975], ["Al", 0.9989, 0.6592, 0.6776], ["O", 0.9605, 0.994, 0.9655], ["Al", 0.8816, 0.3346, 0.6651], ["N", 0.032, 0.5276, 0.9623], ["O", 0.7561, 0.8897, 0.8183], ["O", 0.6535, 0.3358, 0.9668], ["Al", 0.1951, 0.5191, 0.952], ["Ca", 0.1907, 0.2128, 0.6119], ["Al", 0.4927, 0.6421, 0.9466], ["N", 0.7865, 0.024, 0.9149], ["N", 0.4668, 0.0584, 0.6989], ["O", 0.9992, 0.0154, 0.5881], ["O", 0.1873, 0.3762, 0.6976], ["Ca", 0.3996, 0.7401, 0.8916], ["N", 0.505, 0.4956, 0.9642], ["O", 0.4755, 0.0063, 0.964], ["Ca", 0.7422, 0.0534, 0.793], ["Ca", 0.7037, 0.9781, 0.7076], ["Ca", 0.4345, 0.4703, 0.7791], ["O", 0.9307, 0.3864, 0.7388], ["O", 0.7506, 0.1555, 0.674], ["Al", 0.4384, 0.7577, 0.6694], ["O", 0.8444, 0.6928, 0.5889], ["O", 0.0346, 0.6952, 0.6436], ["O", 0.8137, 0.1652, 0.8547], ["Ca", 0.9904, 0.8616, 0.7203], ["Ca", 0.1435, 0.5722, 0.7264], ["O", 0.7872, 0.4248, 0.6601], ["Al", 0.1953, 0.0861, 0.8854], ["Ca", 0.9611, 0.3682, 0.825], ["Ca", 0.9528, 0.0829, 0.6643], ["Al", 0.715, 0.0523, 0.8825], ["O", 0.6269, 0.8686, 0.8676], ["O", 0.4934, 0.9192, 0.8207], ["O", 0.6633, 0.3405, 0.5883], ["O", 0.616, 0.5003, 0.6307], ["O", 0.5953, 0.7439, 0.6821], ["O", 0.5766, 0.0943, 0.8897], ["Al", 0.5253, 0.3475, 0.607], ["Ca", 0.333, 0.1775, 0.6783], ["O", 0.1688, 0.0854, 0.8152], ["Ca", 0.6797, 0.1845, 0.9362], ["O", 0.8301, 0.9168, 0.6338], ["O", 0.9778, 0.7044, 0.9182], ["O", 0.4849, 0.4739, 0.5877], ["O", 0.3165, 0.5594, 0.9244], ["Al", 0.9785, 0.3283, 0.6063], ["N", 0.3216, 0.1618, 0.9653], ["N", 0.6895, 0.0775, 0.7476], ["O", 0.6737, 0.848, 0.5864], ["O", 0.1686, 0.8411, 0.9666], ["O", 0.6528, 0.8245, 0.9655], ["O", 0.2112, 0.2373, 0.7648], ["O", 0.4764, 0.6582, 0.8114], ["O", 0.3661, 0.1914, 0.589], ["Al", 0.1605, 0.4509, 0.6677], ["O", 0.1358, 0.7845, 0.7017], ["O", 0.8131, 0.1439, 0.9672], ["O", 0.3527, 0.6661, 0.9685], ["N", 0.8506, 0.6789, 0.6931], ["O", 0.5976, 0.662, 0.9164], ["O", 0.3656, 0.673, 0.5886], ["O", 0.2062, 0.7588, 0.877], ["Al", 0.3172, 0.5432, 0.8303], ["Ca", 0.2438, 0.8122, 0.8354], ["Ca", 0.5877, 0.1591, 0.838], ["Al", 0.4847, 0.3196, 0.9527], ["Al", 0.4508, 0.1534, 0.8961], ["Ca", 0.8464, 0.5336, 0.6164], ["O", 0.3699, 0.5706, 0.8636], ["Al", 0.8001, 0.9891, 0.9502], ["Ca", 0.7174, 0.5492, 0.9312], ["O", 0.0378, 0.9174, 0.8768], ["Ca", 0.4114, 0.5349, 0.7123], ["Ca", 0.7857, 0.829, 0.8945], ["Ca", 0.3256, 0.1059, 0.7741], ["O", 0.1887, 0.5917, 0.8193], ["O", 0.3619, 0.7378, 0.7024], ["Al", 0.5526, 0.0799, 0.6647], ["Al", 0.6329, 0.3443, 0.7876], ["N", 0.7724, 0.3004, 0.7962], ["Al", 0.5241, 0.0863, 0.7362], ["Al", 0.6071, 0.387, 0.6578], ["N", 0.4769, 0.2628, 0.8083], ["N", 0.8415, 0.1593, 0.5912], ["Ca", 0.3884, 0.4287, 0.8946], ["N", 0.0215, 0.3253, 0.6425]]}, "structure_after_r2scan": {"lattice_angstrom": [[9.228, 5.328, 0.0], [-9.228, 5.328, 0.0], [0.0, 0.0, 49.368]], "sites_fractional": [["Si", 0.0031, 0.4985, 0.5577], ["Si", 0.1709, 0.8335, 0.5598], ["Si", 0.0029, 0.0, 0.555], ["Si", 0.1627, 0.3332, 0.5585], ["Si", 0.3352, 0.667, 0.5566], ["Si", 0.3379, 0.1728, 0.5552], ["Si", 0.4988, 0.5047, 0.5532], ["Si", 0.6697, 0.8354, 0.5529], ["Si", 0.5018, 0.0008, 0.5463], ["Si", 0.6694, 0.337, 0.5539], ["Si", 0.8354, 0.6698, 0.5568], ["Si", 0.835, 0.1639, 0.556], ["C", 0.1689, 0.668, 0.544], ["C", 0.3349, 0.0032, 0.5433], ["C", 0.1693, 0.1674, 0.5434], ["C", 0.331, 0.5006, 0.5426], ["C", 0.5008, 0.8332, 0.5414], ["C", 0.5021, 0.3365, 0.5416], ["C", 0.6683, 0.6683, 0.5419], ["C", 0.8366, 0.0008, 0.5415], ["C", 0.6699, 0.1689, 0.5423], ["C", 0.8366, 0.5026, 0.5433], ["C", 0.004, 0.8343, 0.5436], ["C", 0.998, 0.3319, 0.5425], ["Si", 0.166, 0.666, 0.5055], ["Si", 0.332, 1.0, 0.5038], ["Si", 0.1671, 0.1676, 0.5048], ["Si", 0.3308, 0.4991, 0.5046], ["Si", 0.4993, 0.8319, 0.503], ["Si", 0.5, 0.3343, 0.5038], ["Si", 0.6678, 0.667, 0.504], ["Si", 0.8351, 0.0005, 0.5039], ["Si", 0.6686, 0.168, 0.5032], ["Si", 0.8347, 0.5013, 0.5049], ["Si", 0.0007, 0.8327, 0.5052], ["Si", 0.0006, 0.3332, 0.5049], ["C", 0.1667, 0.5, 0.4915], ["C", 0.3333, 0.8333, 0.4915], ["C", 0.1667, 1.0, 0.4915], ["C", 0.3333, 0.3333, 0.4915], ["C", 0.5, 0.6667, 0.4915], ["C", 0.5, 0.1667, 0.4915], ["C", 0.6667, 0.5, 0.4915], ["C", 0.8333, 0.8333, 0.4915], ["C", 0.6667, 1.0, 0.4915], ["C", 0.8333, 0.3333, 0.4915], ["C", 0.0, 0.6667, 0.4915], ["C", 0.0, 0.1667, 0.4915], ["Si", 0.1667, 0.5, 0.4531], ["Si", 0.3333, 0.8333, 0.4531], ["Si", 0.1667, 1.0, 0.4531], ["Si", 0.3333, 0.3333, 0.4531], ["Si", 0.5, 0.6667, 0.4531], ["Si", 0.5, 0.1667, 0.4531], ["Si", 0.6667, 0.5, 0.4531], ["Si", 0.8333, 0.8333, 0.4531], ["Si", 0.6667, 1.0, 0.4531], ["Si", 0.8333, 0.3333, 0.4531], ["Si", 0.0, 0.6667, 0.4531], ["Si", 0.0, 0.1667, 0.4531], ["C", 0.1667, 0.6667, 0.4403], ["C", 0.3333, 0.0, 0.4403], ["C", 0.1667, 0.1667, 0.4403], ["C", 0.3333, 0.5, 0.4403], ["C", 0.5, 0.8333, 0.4403], ["C", 0.5, 0.3333, 0.4403], ["C", 0.6667, 0.6667, 0.4403], ["C", 0.8333, 0.0, 0.4403], ["C", 0.6667, 0.1667, 0.4403], ["C", 0.8333, 0.5, 0.4403], ["C", 0.0, 0.8333, 0.4403], ["C", 0.0, 0.3333, 0.4403], ["Si", 0.1667, 0.6667, 0.4021], ["Si", 0.3333, 0.0, 0.4021], ["Si", 0.1667, 0.1667, 0.4021], ["Si", 0.3333, 0.5, 0.4021], ["Si", 0.5, 0.8333, 0.4021], ["Si", 0.5, 0.3333, 0.4021], ["Si", 0.6667, 0.6667, 0.4021], ["Si", 0.8333, 0.0, 0.4021], ["Si", 0.6667, 0.1667, 0.4021], ["Si", 0.8333, 0.5, 0.4021], ["Si", 0.0, 0.8333, 0.4021], ["Si", 0.0, 0.3333, 0.4021], ["C", 1.0, 0.5, 0.3895], ["C", 0.1667, 0.8333, 0.3895], ["C", 0.0, 0.0, 0.3895], ["C", 0.1667, 0.3333, 0.3895], ["C", 0.3333, 0.6667, 0.3895], ["C", 0.3333, 0.1667, 0.3895], ["C", 0.5, 0.5, 0.3895], ["C", 0.6667, 0.8333, 0.3895], ["C", 0.5, 1.0, 0.3895], ["C", 0.6667, 0.3333, 0.3895], ["C", 0.8333, 0.6667, 0.3895], ["C", 0.8333, 0.1667, 0.3895], ["Si", 1.0, 0.5, 0.3511], ["Si", 0.1667, 0.8333, 0.3511], ["Si", 0.0, 0.0, 0.3511], ["Si", 0.1667, 0.3333, 0.3511], ["Si", 0.3333, 0.6667, 0.3511], ["Si", 0.3333, 0.1667, 0.3511], ["Si", 0.5, 0.5, 0.3511], ["Si", 0.6667, 0.8333, 0.3511], ["Si", 0.5, 1.0, 0.3511], ["Si", 0.6667, 0.3333, 0.3511], ["Si", 0.8333, 0.6667, 0.3511], ["Si", 0.8333, 0.1667, 0.3511], ["C", 0.1667, 0.6667, 0.3383], ["C", 0.3333, 0.0, 0.3383], ["C", 0.1667, 0.1667, 0.3383], ["C", 0.3333, 0.5, 0.3383], ["C", 0.5, 0.8333, 0.3383], ["C", 0.5, 0.3333, 0.3383], ["C", 0.6667, 0.6667, 0.3383], ["C", 0.8333, 0.0, 0.3383], ["C", 0.6667, 0.1667, 0.3383], ["C", 0.8333, 0.5, 0.3383], ["C", 0.0, 0.8333, 0.3383], ["C", 0.0, 0.3333, 0.3383], ["H", 0.1667, 0.6667, 0.3166], ["H", 0.3333, 0.0, 0.3166], ["H", 0.1667, 0.1667, 0.3166], ["H", 0.3333, 0.5, 0.3166], ["H", 0.5, 0.8333, 0.3166], ["H", 0.5, 0.3333, 0.3166], ["H", 0.6667, 0.6667, 0.3166], ["H", 0.8333, 0.0, 0.3166], ["H", 0.6667, 0.1667, 0.3166], ["H", 0.8333, 0.5, 0.3166], ["H", 0.0, 0.8333, 0.3166], ["H", 0.0, 0.3333, 0.3166], ["Si", 0.0029, 0.5004, 0.9977], ["Si", 0.1668, 0.8338, 0.0017], ["Si", 0.9903, 0.9955, 0.9998], ["Si", 0.1648, 0.335, 0.0006], ["Si", 0.3371, 0.6669, 0.0017], ["Si", 0.3272, 0.1636, 0.0001], ["Si", 0.4986, 0.4952, 0.9993], ["Si", 0.6608, 0.8271, 0.0003], ["Si", 0.4949, 0.9999, 0.9985], ["Si", 0.665, 0.3326, 0.0005], ["Si", 0.8341, 0.6646, 0.0002], ["Si", 0.8279, 0.162, 0.0006], ["C", 0.1676, 0.6665, 0.0126], ["C", 0.3314, 0.9992, 0.0131], ["C", 0.1601, 0.1644, 0.0119], ["C", 0.3333, 0.4984, 0.0134], ["C", 0.4998, 0.8359, 0.0125], ["C", 0.4969, 0.3299, 0.0131], ["C", 0.666, 0.664, 0.0123], ["C", 0.8269, 0.9952, 0.0132], ["C", 0.6626, 0.1644, 0.0122], ["C", 0.8347, 0.4984, 0.0121], ["C", 0.999, 0.8334, 0.0127], ["C", 0.9962, 0.3317, 0.012], ["Si", 0.1665, 0.6662, 0.051], ["Si", 0.3335, 1.0, 0.0512], ["Si", 0.1653, 0.1663, 0.0507], ["Si", 0.3335, 0.4993, 0.0512], ["Si", 0.5003, 0.8345, 0.051], ["Si", 0.4993, 0.3328, 0.051], ["Si", 0.6666, 0.666, 0.0508], ["Si", 0.832, 0.9988, 0.0512], ["Si", 0.6654, 0.1659, 0.0508], ["Si", 0.8339, 0.4994, 0.0507], ["Si", 0.9997, 0.8337, 0.0511], ["Si", 0.999, 0.3335, 0.0507], ["C", 0.1667, 0.5, 0.0636], ["C", 0.3333, 0.8333, 0.0636], ["C", 0.1667, 1.0, 0.0636], ["C", 0.3333, 0.3333, 0.0636], ["C", 0.5, 0.6667, 0.0636], ["C", 0.5, 0.1667, 0.0636], ["C", 0.6667, 0.5, 0.0636], ["C", 0.8333, 0.8333, 0.0636], ["C", 0.6667, 1.0, 0.0636], ["C", 0.8333, 0.3333, 0.0636], ["C", 0.0, 0.6667, 0.0636], ["C", 0.0, 0.1667, 0.0636], ["Si", 0.1667, 0.5, 0.102], ["Si", 0.3333, 0.8333, 0.102], ["Si", 0.1667, 1.0, 0.102], ["Si", 0.3333, 0.3333, 0.102], ["Si", 0.5, 0.6667, 0.102], ["Si", 0.5, 0.1667, 0.102], ["Si", 0.6667, 0.5, 0.102], ["Si", 0.8333, 0.8333, 0.102], ["Si", 0.6667, 1.0, 0.102], ["Si", 0.8333, 0.3333, 0.102], ["Si", 0.0, 0.6667, 0.102], ["Si", 0.0, 0.1667, 0.102], ["C", 0.1667, 0.6667, 0.1148], ["C", 0.3333, 0.0, 0.1148], ["C", 0.1667, 0.1667, 0.1148], ["C", 0.3333, 0.5, 0.1148], ["C", 0.5, 0.8333, 0.1148], ["C", 0.5, 0.3333, 0.1148], ["C", 0.6667, 0.6667, 0.1148], ["C", 0.8333, 0.0, 0.1148], ["C", 0.6667, 0.1667, 0.1148], ["C", 0.8333, 0.5, 0.1148], ["C", 0.0, 0.8333, 0.1148], ["C", 0.0, 0.3333, 0.1148], ["Si", 0.1667, 0.6667, 0.153], ["Si", 0.3333, 0.0, 0.153], ["Si", 0.1667, 0.1667, 0.153], ["Si", 0.3333, 0.5, 0.153], ["Si", 0.5, 0.8333, 0.153], ["Si", 0.5, 0.3333, 0.153], ["Si", 0.6667, 0.6667, 0.153], ["Si", 0.8333, 0.0, 0.153], ["Si", 0.6667, 0.1667, 0.153], ["Si", 0.8333, 0.5, 0.153], ["Si", 0.0, 0.8333, 0.153], ["Si", 0.0, 0.3333, 0.153], ["C", 1.0, 0.5, 0.1656], ["C", 0.1667, 0.8333, 0.1656], ["C", 0.0, 0.0, 0.1656], ["C", 0.1667, 0.3333, 0.1656], ["C", 0.3333, 0.6667, 0.1656], ["C", 0.3333, 0.1667, 0.1656], ["C", 0.5, 0.5, 0.1656], ["C", 0.6667, 0.8333, 0.1656], ["C", 0.5, 1.0, 0.1656], ["C", 0.6667, 0.3333, 0.1656], ["C", 0.8333, 0.6667, 0.1656], ["C", 0.8333, 0.1667, 0.1656], ["Si", 1.0, 0.5, 0.204], ["Si", 0.1667, 0.8333, 0.204], ["Si", 0.0, 0.0, 0.204], ["Si", 0.1667, 0.3333, 0.204], ["Si", 0.3333, 0.6667, 0.204], ["Si", 0.3333, 0.1667, 0.204], ["Si", 0.5, 0.5, 0.204], ["Si", 0.6667, 0.8333, 0.204], ["Si", 0.5, 1.0, 0.204], ["Si", 0.6667, 0.3333, 0.204], ["Si", 0.8333, 0.6667, 0.204], ["Si", 0.8333, 0.1667, 0.204], ["C", 0.1667, 0.6667, 0.2168], ["C", 0.3333, 0.0, 0.2168], ["C", 0.1667, 0.1667, 0.2168], ["C", 0.3333, 0.5, 0.2168], ["C", 0.5, 0.8333, 0.2168], ["C", 0.5, 0.3333, 0.2168], ["C", 0.6667, 0.6667, 0.2168], ["C", 0.8333, 0.0, 0.2168], ["C", 0.6667, 0.1667, 0.2168], ["C", 0.8333, 0.5, 0.2168], ["C", 0.0, 0.8333, 0.2168], ["C", 0.0, 0.3333, 0.2168], ["H", 0.1667, 0.6667, 0.2385], ["H", 0.3333, 0.0, 0.2385], ["H", 0.1667, 0.1667, 0.2385], ["H", 0.3333, 0.5, 0.2385], ["H", 0.5, 0.8333, 0.2385], ["H", 0.5, 0.3333, 0.2385], ["H", 0.6667, 0.6667, 0.2385], ["H", 0.8333, 0.0, 0.2385], ["H", 0.6667, 0.1667, 0.2385], ["H", 0.8333, 0.5, 0.2385], ["H", 0.0, 0.8333, 0.2385], ["H", 0.0, 0.3333, 0.2385], ["O", 0.1787, 0.2257, 0.8995], ["Al", 0.3285, 0.1828, 0.8316], ["Ca", 0.5445, 0.6889, 0.6175], ["Ca", 0.4074, 0.7153, 0.7681], ["Al", 0.0167, 0.6813, 0.9519], ["O", 0.9111, 0.9628, 0.7112], ["Ca", 0.6918, 0.351, 0.7141], ["N", 0.2708, 0.9905, 0.9133], ["N", 0.3068, 0.8522, 0.7494], ["Ca", 0.1965, 0.6616, 0.6186], ["N", 0.3622, 0.1708, 0.8668], ["O", 0.996, 0.4432, 0.682], ["O", 0.1344, 0.0494, 0.6502], ["Al", 0.7484, 0.1756, 0.7598], ["Al", 0.5503, 0.7454, 0.838], ["N", 0.4674, 0.8337, 0.6471], ["Al", 0.8242, 0.9833, 0.6026], ["O", 0.2598, 0.3104, 0.8197], ["Ca", 0.9374, 0.9856, 0.8416], ["Ca", 0.432, 0.9887, 0.6097], ["N", 0.5355, 0.3061, 0.918], ["Ca", 0.1302, 0.1686, 0.941], ["N", 0.5124, 0.3594, 0.687], ["Ca", 0.0294, 0.1669, 0.7342], ["O", 0.2942, 0.524, 0.654], ["N", 0.4751, 0.1174, 0.6478], ["O", 0.9575, 0.1161, 0.8035], ["Al", 0.3139, 0.9969, 0.9498], ["O", 0.3096, 0.4936, 0.7499], ["N", 0.5747, 0.1906, 0.7514], ["Al", 0.2907, 0.8033, 0.712], ["Al", 0.1197, 0.8195, 0.8955], ["Al", 0.6426, 0.5535, 0.6821], ["O", 0.8594, 0.668, 0.9673], ["O", 0.1653, 0.3521, 0.9672], ["Ca", 0.0106, 0.8453, 0.6203], ["N", 0.1969, 0.8532, 0.5933], ["N", 0.0055, 0.4834, 0.592], ["N", 0.5834, 0.3455, 0.7555], ["Al", 0.1307, 0.1565, 0.7979], ["Al", 0.9732, 0.6051, 0.6773], ["O", 0.9599, 0.9883, 0.9664], ["Al", 0.8541, 0.2766, 0.6614], ["N", 0.0326, 0.5251, 0.9625], ["O", 0.7317, 0.812, 0.8285], ["O", 0.6541, 0.3307, 0.9672], ["Al", 0.1944, 0.5151, 0.9515], ["Ca", 0.1836, 0.1939, 0.616], ["Al", 0.4905, 0.6303, 0.9458], ["N", 0.7901, 0.0155, 0.9161], ["N", 0.4555, 0.9715, 0.701], ["O", 0.9951, 0.0074, 0.5888], ["O", 0.1412, 0.3106, 0.6975], ["Ca", 0.3812, 0.7222, 0.8897], ["N", 0.503, 0.4881, 0.9647], ["O", 0.4751, 0.0016, 0.9646], ["Ca", 0.7142, 0.9671, 0.798], ["Ca", 0.6796, 0.9095, 0.7075], ["Ca", 0.4184, 0.4051, 0.7765], ["O", 0.9029, 0.2875, 0.7408], ["O", 0.738, 0.1032, 0.6755], ["Al", 0.4127, 0.6879, 0.6709], ["O", 0.8329, 0.6734, 0.5895], ["O", 0.0111, 0.6612, 0.6441], ["O", 0.8111, 0.1232, 0.8549], ["Ca", 0.9549, 0.7883, 0.7207], ["Ca", 0.1074, 0.4847, 0.7259], ["O", 0.7587, 0.3629, 0.6547], ["Al", 0.197, 0.085, 0.8874], ["Ca", 0.9455, 0.302, 0.8233], ["Ca", 0.9394, 0.0426, 0.666], ["Al", 0.7105, 0.0312, 0.8838], ["O", 0.6078, 0.8455, 0.873], ["O", 0.4778, 0.8602, 0.8253], ["O", 0.6541, 0.3304, 0.5871], ["O", 0.5732, 0.4339, 0.6319], ["O", 0.5639, 0.6646, 0.6844], ["O", 0.5842, 0.0925, 0.8902], ["Al", 0.5185, 0.361, 0.5997], ["Ca", 0.3079, 0.0868, 0.6788], ["O", 0.1605, 0.0337, 0.8178], ["Ca", 0.6808, 0.1769, 0.9358], ["O", 0.8144, 0.8979, 0.6329], ["O", 0.9813, 0.6975, 0.918], ["O", 0.4969, 0.4991, 0.5864], ["O", 0.3155, 0.5534, 0.9239], ["Al", 0.9875, 0.3146, 0.6035], ["N", 0.321, 0.1562, 0.9654], ["N", 0.6435, 0.9725, 0.7524], ["O", 0.6717, 0.8463, 0.5857], ["O", 0.1686, 0.8385, 0.967], ["O", 0.6522, 0.8189, 0.966], ["O", 0.1961, 0.171, 0.7655], ["O", 0.4586, 0.6091, 0.8054], ["O", 0.3605, 0.1965, 0.5892], ["Al", 0.1289, 0.3959, 0.6673], ["O", 0.1123, 0.7373, 0.7003], ["O", 0.8118, 0.1378, 0.9677], ["O", 0.3524, 0.6596, 0.9684], ["N", 0.8165, 0.5985, 0.6951], ["O", 0.5978, 0.6418, 0.917], ["O", 0.3643, 0.6811, 0.5889], ["O", 0.1973, 0.7482, 0.8743], ["Al", 0.3091, 0.4975, 0.826], ["Ca", 0.2301, 0.7508, 0.8306], ["Ca", 0.5791, 0.1046, 0.8374], ["Al", 0.4847, 0.3137, 0.9529], ["Al", 0.4538, 0.146, 0.8961], ["Ca", 0.8307, 0.5031, 0.6158], ["O", 0.4081, 0.5794, 0.8568], ["Al", 0.8, 0.982, 0.951], ["Ca", 0.7223, 0.5374, 0.9316], ["O", 0.0368, 0.9168, 0.8795], ["Ca", 0.3738, 0.4521, 0.7086], ["Ca", 0.7777, 0.8141, 0.8946], ["Ca", 0.3137, 0.0467, 0.7737], ["O", 0.1599, 0.5211, 0.8226], ["O", 0.3208, 0.6576, 0.7029], ["Al", 0.5359, 0.006, 0.666], ["Al", 0.6156, 0.2713, 0.7872], ["N", 0.7445, 0.2147, 0.7971], ["Al", 0.4947, 0.0004, 0.7376], ["Al", 0.5717, 0.3065, 0.6554], ["N", 0.4649, 0.2025, 0.8092], ["N", 0.8314, 0.1503, 0.5906], ["Ca", 0.4012, 0.4159, 0.8919], ["N", 0.0035, 0.2778, 0.6406]]}, "definitions": "The barrier for holes is the channel's valence edge less the insulator's, and that for electrons is the insulator's conduction edge less the channel's. By our own rule, the glass's valence edge passes over one filled level for every 20 anions, which in oxides usually puts it 0.2 to 0.7 eV under the highest, and with nitrogen can put it further. Its conduction edge passes over up to as many empty levels that are spread over fewer than ten atoms.", "run_times": ["r²SCAN and HSE06 on the channel's crystal (8 atoms): 8 s on 16 vCPUs (Intel Xeon).", "melt, quench and vibrations of the glass with PET-MAD, 6 runs (121 atoms): 930 to 2,177 s each on 4 vCPUs (AMD EPYC, Intel Xeon).", "r²SCAN relaxation of the glass in the DFT code, 6 runs (121 atoms): 100 to 358 s each on 16 vCPUs (AMD EPYC, Intel Xeon).", "levels of the glass in the DFT code, once with HSE06 and twice with dielectric-dependent PBE0, 6 runs (121 atoms): 218 to 533 s each on 16 vCPUs (AMD EPYC, Intel Xeon).", "melt and quench of the insulator on the channel with PET-MAD, 10 runs (295 atoms): 823 to 1,951 s each on 16 vCPUs (AMD EPYC, Intel Xeon).", "r²SCAN relaxation of the stack in the DFT code, 10 runs (391 atoms): 175 to 945 s each on 16 vCPUs (AMD EPYC, Intel Xeon)."]}